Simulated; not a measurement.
{"material": "amorphous Al₅₃Hf₄₇ oxide", "nominal_atomic_percent": {"Al": 19.38, "Hf": 17.18, "O": 63.44}, "how_its_cells_were_made": "The learned potential PET-MAD-S 1.6 cooled 6 melts of about 101 atoms (starting temperature 4200 to 4400 K) at 93 to 97 K/ps, with its pressure corrected to DFT's, to 45% of their starting temperature, and then to 300 K in a few ps. VASP, in r²SCAN+rVV10 without spin, then relaxed each glass's atoms and volume at 0 K. Springs kept the hot anions from pairing. So fast a quench leaves more disorder than a real glass has, and the composition may really crystallise or unmix.", "cell": "Number 4 of 6. One cell's values scatter about the glass's.", "atoms_in_the_cell": {"Al": 20, "Hf": 17, "O": 64}, "structure": {"method": "A learned potential's quench, last relaxed in r²SCAN+rVV10 by our DFT code.", "cubic_cell_side_angstrom": 10.334, "positions_angstrom": {"Al": [[3.53, 1.26, 2.5], [7.19, 3.42, 4.33], [9.43, 2.7, 6.78], [2.89, 0.06, 8.05], [2.87, 7.16, 8.2], [9.76, 7.35, 6.03], [6.11, 9.33, 5.35], [9.01, 9.36, 4.46], [9.12, 10.21, 7.74], [5.11, 1.96, 9.82], [8.02, 5.04, 6.22], [0.38, 4.01, 9.41], [1.07, 5.19, 6.45], [6.43, 4.59, 1.57], [2.89, 3.09, 7.83], [2.0, 8.58, 6.09], [9.61, 1.68, 2.77], [5.38, 6.54, 6.45], [3.27, 8.61, 0.49], [5.2, 9.38, 2.54]], "Hf": [[1.03, 4.67, 3.7], [8.95, 9.3, 0.84], [8.28, 2.09, 9.82], [6.32, 7.46, 0.63], [8.79, 7.03, 8.99], [5.93, 9.5, 8.35], [4.04, 3.76, 4.96], [5.43, 4.78, 8.78], [8.54, 6.63, 3.09], [1.19, 1.01, 10.28], [3.31, 3.85, 1.19], [1.22, 1.46, 5.27], [3.82, 6.94, 3.5], [1.23, 9.28, 3.17], [0.97, 6.51, 0.67], [6.63, 1.7, 2.07], [6.07, 1.97, 6.91]], "O": [[4.81, 5.84, 4.9], [6.52, 5.36, 6.99], [6.04, 3.65, 2.96], [2.41, 1.97, 1.16], [1.48, 6.99, 7.01], [9.29, 3.27, 8.4], [5.36, 0.18, 6.41], [6.72, 6.15, 2.3], [8.11, 2.26, 3.46], [10.24, 2.62, 0.16], [9.26, 8.48, 7.43], [0.3, 3.49, 5.79], [3.35, 8.67, 7.43], [5.26, 0.73, 3.17], [2.31, 0.57, 3.74], [1.96, 10.32, 6.46], [1.57, 4.34, 7.97], [7.59, 10.13, 4.98], [4.81, 2.31, 1.18], [9.95, 5.57, 9.71], [4.9, 8.54, 9.77], [9.45, 8.59, 2.82], [6.79, 9.16, 1.75], [3.87, 3.37, 9.43], [7.52, 8.72, 9.48], [5.76, 2.66, 5.1], [2.6, 8.12, 4.47], [3.38, 3.0, 3.25], [2.38, 9.77, 9.67], [6.54, 0.98, 0.03], [2.4, 4.98, 5.23], [7.96, 5.03, 4.45], [8.37, 7.63, 4.87], [4.23, 6.14, 7.77], [0.49, 10.25, 1.49], [10.26, 8.07, 10.07], [8.57, 0.99, 1.45], [4.56, 3.54, 7.13], [3.69, 9.94, 1.69], [9.9, 1.04, 6.63], [8.38, 7.26, 0.99], [7.5, 0.69, 7.89], [10.25, 5.77, 2.38], [10.08, 0.44, 3.97], [0.15, 5.98, 5.01], [2.63, 7.08, 9.91], [2.03, 1.66, 8.47], [6.41, 2.95, 8.8], [0.32, 8.71, 5.19], [0.52, 2.83, 3.26], [9.56, 0.3, 9.43], [5.04, 5.04, 0.55], [1.93, 7.95, 1.84], [2.78, 2.49, 5.98], [9.21, 5.95, 7.14], [7.51, 3.42, 0.84], [1.67, 4.57, 0.31], [6.91, 6.12, 9.44], [4.55, 7.66, 1.76], [4.58, 0.81, 8.56], [2.72, 5.41, 2.59], [5.24, 8.48, 4.09], [7.86, 3.19, 6.18], [6.09, 8.13, 6.75]]}}, "density": {"method": "The volume that VASP's r²SCAN+rVV10 gave after the learned potential's quench.", "known_error": "It was 4% from the measured density (root mean square) in 45 oxide glasses and dense films.", "g_per_cm3": 6.92}, "thermal_conductivity": {"method": "Calculated by the harmonic theory of Allen and Feldman, in r²SCAN+rVV10 without spin, by our plane-wave PAW DFT code. That relaxed the cell's atoms again at its volume, to 0.003 eV/Å, and found its force constants by perturbation theory, at 500 eV and Γ. They were interpolated to 4×4×4 wavevectors, with the long-ranged forces of the Born charges. A mode's diffusivity sums its couplings to the others by the heat flux, and we gave that sum's delta function a Gaussian's standard deviation of 1.3 meV, which is four spacings of the lower half of the modes. The modes have Bose–Einstein statistics, and the structure is frozen at every temperature. Anharmonicity, the long free paths of sound waves, any electrons' heat and a film's interfaces are left out.", "known_error": "It usually reads low, and it failed its check on films. For about 55 bulk oxide glasses at room temperature, it gave a median 0.8 of the measured value, and 0.65 to 1.1 for eight in ten. About a quarter of those were measured as diffusivities, which we multiplied by our own heat capacities. For 19 oxide and nitride films the median was 0.8 too, but that range was 0.5 to 1.6, and it predicted the changes between one laboratory's films no better than assuming none. In–Zn and In–Ga–Zn oxides read 0.45 to 0.75, and no oxide of Hf or Zr could be checked. Other temperatures are nearly unchecked, and the cold values can be much lower still, as Si₃N₄'s was at 100 K.", "at_300_k_w_per_m_k": 0.966, "along_x_y_and_z_at_300_k_w_per_m_k": [0.896, 1.06, 0.944], "by_temperature_w_per_m_k": {"100 K": 0.379, "150 K": 0.577, "200 K": 0.743, "250 K": 0.871, "300 K": 0.966, "400 K": 1.09, "500 K": 1.16, "600 K": 1.2}}, "dielectric_response": {"method": "Perturbation theory in r²SCAN+rVV10 by our DFT code, on a shifted 2×2×2 mesh, with the ions' part from the harmonic modes at Γ. One soft mode can dominate that part in a cell.", "known_error": "These weren't themselves checked against measurements. In 356 oxide cells both constants were a median 2% above those of a method in VASP, whose static constant erred by about 25% against measured oxides. That one was 1.6 to 1.8 times too high for five of nine films with much La or Zr, and only 0.4 to 0.6 of the four highest measured constants, those of Nb₂O₅, SrTa₂O₆, LaLuO₃ and a bismuth borate.", "electronic_dielectric_constant": 3.74, "static_dielectric_constant": 13.9, "mean_born_charges_e": {"Al": 2.95, "Hf": 4.76, "O": -2.19}}, "run_times": ["r²SCAN+rVV10 relaxation, perturbation theory with a field and Allen–Feldman sums in our DFT code (101 atoms): 591 s on 16 vCPUs (AMD EPYC)."]}